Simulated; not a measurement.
{"formula": "Hg2SiF8", "space_group": "C2/m", "property": "spin–orbit splittings at the band edges", "method": {"name": "r²SCAN with spin–orbit coupling", "program": "dft", "known_error": "In our tests on 11 semiconductors with no atom heavier than tellurium, r²SCAN's split-off energies were typically 5% under the measured ones (in Carrier and Wei, arXiv:cond-mat/0403409), while its gaps are usually too narrow, and its spin splittings have had only one test against measurement (Sakano et al., arXiv:1205.3005)."}, "notes": ["The bands, and so the gap, were made self-consistent with spin–orbit coupling, with no atom moved.", "The crystal has an inversion, which with time reversal keeps every level twofold, so no band's spins are split.", "Coordinates of k are in the reciprocal axes of the conventional cell.", "The remaining notes are on the crystal's structure and ground state.", "The gap of a halide in r²SCAN is typically 25 to 35% too narrow, by our tests.", "With spin–orbit coupling a gap in r²SCAN is usually too narrow, so it needn't be nearer the real one than the gap without."], "values": {"r²SCAN_gap_without_the_coupling_eV": 2.5, "r²SCAN_gap_with_the_coupling_eV": 2.38, "valence_top_at": "near k = (0.58, 0.25, −0.33)", "conduction_bottom_at": "Γ", "valence_spin_splitting_meV": 0, "valence_spin_splitting_coefficient_α_eV_Å": 0, "conduction_spin_splitting_meV": 0, "conduction_spin_splitting_coefficient_α_eV_Å": 0}, "structure": {"cell": {"a": 9.21, "b": 7.149, "c": 4.526, "beta": 99.38}, "sites": [["Hg", "4i", 0.347, 0, 0.1911], ["Si", "2a", 0, 0, 0], ["F", "4i", 0.1197, 0, 0.3266], ["F", "4i", 0.4035, 0, 0.7151], ["F", "8j", 0.1059, 0.1658, 0.8717]], "relaxed_in": "r²SCAN", "starting_structure": "a calculated one from the Alexandria database"}, "ground_state": {"method": "r²SCAN", "program": "dft", "energy_above_hull_meV_per_atom": 31, "magnetic_order": "none"}, "notes_on_the_results": {"notes": ["Without the coupling, neither edge is a threefold level that lies clear of the other bands, so no split-off energy is given."]}, "run_times": {"this_property": ["r²SCAN+SOC single point with band energies (11 atoms, 64 k-points, with a search for the band edges over many further k-points): 6 s on 16 vCPUs (Intel Xeon)."]}}